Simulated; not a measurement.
{"material": "rutile TiO₂ with 1 Bi for Ti and 1 interstitial H in 16 formula units, in the lowest arrangement found, stress-free", "wanted": "its permittivity, soft modes and gap, as a capacitor's dielectric", "series": ["rutile TiO₂ with 1 M for Ti and 1 interstitial H in 16 formula units, in the lowest arrangement found, stress-free: M changes", "rutile TiO₂ with n times 1 Bi for Ti and 1 interstitial H, in the lowest arrangement found, stress-free: the share changes", "rutile TiO₂ with 1 Bi for Ti in 16 formula units, made neutral, in the lowest arrangement found, stress-free: what makes it neutral changes"], "method": "Plane-wave PAW DFT in VASP 6.6.1 (a patched build, r10), at 0 K and without spin, in a neutral periodic cell, Ti₁₅BiHO₃₂. It has a cutoff of 600 eV, mostly the GW potentials, a correction for Pulay stress, and 8 k-points, moved a quarter of a step off Γ. The learned potential PET-MAD relaxed all 10 distinct arrangements of the added and missing atoms. It then searched for distortions from 214 shaken starts, and PBEsol relaxed its lowest 6 minima and went on from the lowest. The arrangements had two searches, of which the second and longer favoured symmetric ones, and replaced the first only if PBEsol put it 3 meV per formula unit lower. Each functional relaxed the atoms and the lattice itself, and went on downhill wherever a vibration at Γ was unstable, alone or with a strain, whose stiffness was taken from the learned potential. So only distortions with this cell's period were tried. Force constants are by central differences: along all 144 directions in PBEsol, and along the soft and polar ones (25 in r²SCAN+rVV10 and 30 in the LDA) in the others, with PBEsol's between the rest. Optical permittivities and Born charges are by perturbation theory, which VASP doesn't have for meta-GGAs. So each permittivity that is labelled r²SCAN+rVV10 has that functional's structure and forces, but PBEsol's optical part and Born charges on that structure. For fields of 1 MV/cm, the atoms are relaxed at fixed strain under the field's forces on their zero-field Born charges, with the symmetry that the field leaves. Gaps are on a finer mesh through Γ. A hybrid's is for the r²SCAN+rVV10 structure, as PBEsol's gap there plus the hybrid's change from it on a coarse mesh. The dielectric-dependent hybrid is PBE0 with its share of exact exchange set to 1 over PBEsol's mean optical permittivity there.", "definitions": "Permittivities are relative and at fixed strain, for one domain with classical ions at 0 K, and have no part from moving walls, hopping defects or carriers. a, b and c are the conventional axes of the ideal rutile structure, as this cell deforms them. Where it shears them, values along a, b and c are along the three perpendicular directions that lie nearest to them. A mean is a third of the trace. A numerical range is for every force constant being 0.1 eV/Å² stiffer or softer, and a permittivity is given as over a value where a direction that carries a dipole is too flat to resolve. The permittivity between two fields is the change in electric displacement over the change in field, each applied to the relaxed cell. An axis's soft mode is the lowest transverse vibration that gives at least a tenth of the ions' permittivity along it, or else the one that gives most. Where several give about a tenth, a slight change in the forces can change which that is. A negative frequency is an imaginary one. A polar distortion is one that allows a polarisation which the ions on their ideal sites wouldn't, and may be only a dopant's off-centring. Shifts are from the nearest ideal sites, less the anions' mean shift. Their polarisation has no part from the electrons, and includes that of the atoms that move around a dopant or vacancy, which isn't ferroelectricity. Space groups hold within 0.012 Å, and coordinations are Hoppe's effective ones. A cell's framework is the bonds of the cations on Ti's sites, up to 1.3 times each one's mean length. The cell counts as its phase while it keeps most of the ideal framework's bonds, gains few others, and keeps roughly its shape, so it may be tilted, distorted, or rebuilt around a dopant.", "known_errors": ["Against measurements, where the first method is judged by marks that were set beforehand. In these checks alone, a cell with any polar distortion counts as having a 1/ε of 0, since none of the measured crystals is ferroelectric.", "1/ε of rutile, anatase, SnO₂ and GeO₂ at room temperature, in r²SCAN+rVV10, PBEsol and the LDA: 7 values are off by a mean 27%, 31% and 21%, or with signs −23%, −31% and −19% (mark 20%). That misses.", "1/ε of rutile, titanates and BaZrO₃ under 50 K, in r²SCAN+rVV10, PBEsol and the LDA: 6 values are off by a mean 32%, 49% and 31%, or with signs −27%, −49% and −2.7% (mark 20%). That misses.", "1/ε between undoped oxides or their axes, in r²SCAN+rVV10, PBEsol and the LDA: 20 changes are off by 23%, 24% and 26% of their mean size (mark 50%); the sign is right in 20, 20 and 20 of 20 (mark 80%). That passes. Scored again afterwards, with each polar cell's own permittivity: 20 changes are off by 24%, 26% and 26% of their mean size; the sign is right in 20, 19 and 20 of 20.", "1/ε with doping or alloying, in rutile, perovskites and MgO, where Al in rutile has only a sign, in r²SCAN+rVV10, PBEsol and the LDA: 7 changes are off by 132%, 122% and 136% of their mean size (mark 50%); the sign is right in 8, 5 and 7 of 10 (mark 80%). That misses. Scored again afterwards, with each polar cell's own permittivity: 7 changes are off by 62%, 72% and 63% of their mean size; the sign is right in 8, 6 and 7 of 10.", "SrTiO₃'s permittivity between ±1 MV/cm at room temperature, from a fit that is probably extrapolated, and which of two directions in rutile a field lowers more, in r²SCAN+rVV10, PBEsol and the LDA: 1 value is off by 39%, 54% and 17%, or with signs 39%, 54% and 17% (mark 30%); the sign is right in 1, 1 and 1 of 1 (mark 100%). That misses.", "Undoped oxides' soft modes at room temperature, in r²SCAN+rVV10, PBEsol and the LDA: 11 values are off by a mean 17%, 27% and 15%, or with signs −14%, −27% and −9% (mark 15%). That misses.", "Undoped oxides' lattice constants at room temperature, in r²SCAN+rVV10, PBEsol and the LDA: 12 values are off by a mean 0.2%, 0.3% and 1.2%, or with signs −0.2%, −0.3% and −1.2% (mark 0.5%). That passes.", "Undoped oxides' optical permittivity, which for the first method is PBEsol's on its structure, in r²SCAN+rVV10, PBEsol and the LDA: 7 values are off by a mean 15%, 16% and 15%, or with signs 15%, 16% and 15% (mark 10%). That misses.", "Undoped oxides' gaps, mostly optical ones, in HSE06, the dielectric-dependent hybrid, r²SCAN+rVV10, PBEsol and the LDA: 18 values are off by a mean 8%, 6%, 29%, 42% and 40%, or with signs −2.6%, 3.0%, −29%, −42% and −40% (mark 10%); 11 changes are off by 38%, 20%, 38%, 48% and 43% of their mean size (mark 50%); the sign is right in 10, 11, 10, 9 and 10 of 11 (mark 80%). That passes.", "Undoped rutile TiO₂ is much too soft here. Its permittivity in r²SCAN+rVV10 is about 270 along a and 440 along c, against a measured 90 and 167 at room temperature, and 115 and 251 at 4 K (Samara and Peercy). So it probably turns polar too readily with strain or dopants. In PBEsol even the stress-free crystal distorts, by its vibration at (½, ½, ¼), which the real one doesn't.", "A ferroelectric cell's permittivity is that of one frozen domain. So a dopant or strain that makes it more polar can lower it here, and yet raise it at room temperature, by bringing the Curie point nearer. No such permittivity has a check against measurements.", "A finer k-mesh moved a soft mode's force constant by up to 0.1 eV/Å² in rutile, anatase and SrTiO₃, which is about 3% of a permittivity of 100, and 30% of one of 1,000. Equivalent axes can differ by as much. Four cases were repeated whole on finer meshes, which moved their gaps by under 1%.", "In the first 63 repeats in Quantum ESPRESSO, with other potentials, PBEsol's 1/ε differed by a median 3%. Soft crystals differed more: KTaO₃'s permittivity was about 330 here and 2,500 there, and BaO's 109 and 75.", "A doped cell is one arrangement, and not an average over them. So the arrangement, and the cell's shape, can decide the sign of a change, and of a trend with the share.", "The learned potential slightly favours polar forms. Of the first 135 cells that were searched again from another seed, two ended lower, by 1 and 4 meV per formula unit. "], "doubts": ["Some of these results are doubtful; see the notes after them."], "static_permittivity_along_a_b_c": {"r²SCAN+rVV10": [247, 364, 378], "PBEsol": [179, 245, 590], "LDA": [156, 204, 287]}, "mean_static_permittivity": {"r²SCAN+rVV10": 330, "PBEsol": 337, "LDA": 216}, "principal_static_permittivities": {"r²SCAN+rVV10": [154, 321, 510], "PBEsol": [152, 204, 650], "LDA": [138, 219, 289]}, "optical_permittivity_along_a_b_c": {"PBEsol on the r²SCAN+rVV10 structure": [7.22, 7.28, 8.51], "PBEsol": [7.13, 7.17, 8.44], "LDA": [7.35, 7.44, 8.64]}, "along c (the most polarisable axis in PBEsol)": {"static_permittivity's_numerical_range": {"r²SCAN+rVV10": [324, 510], "PBEsol": [472, 820], "LDA": [264, 316]}, "permittivity_between_fields_of_±1_MV_per_cm": {"r²SCAN+rVV10": 276, "PBEsol": 355, "LDA": 239}, "polarisation_gained_in_each_field_uC_per_cm2": {"r²SCAN+rVV10": [19.49, 29.27], "PBEsol": [22.75, 39.99], "LDA": [18.38, 23.7]}, "energy_stored_in_each_field_J_per_cm3": {"r²SCAN+rVV10": [8.28, 11.6], "PBEsol": [8.17, 14.17], "LDA": [8.2, 10.73]}}, "soft_mode_along_a_b_c_per_cm": {"r²SCAN+rVV10": [30, 30, 45], "PBEsol": [34, 34, 34], "LDA": [44, 51, 65]}, "its_share_of_the_ions'_permittivity": {"r²SCAN+rVV10": [0.45, 0.57, 0.13], "PBEsol": [0.16, 0.31, 0.15], "LDA": [0.11, 0.26, 0.18]}, "the_cell's_lowest_and_highest_optical_vibration_per_cm": {"PBEsol": [34, 3278]}, "gap_eV": {"r²SCAN+rVV10": 1.63, "PBEsol": 1.48, "LDA": 1.36, "HSE06": 2.51, "dielectric-dependent hybrid": 2.37}, "dielectric-dependent_hybrid's_share_of_exact_exchange": 0.13, "space_group": {"r²SCAN+rVV10": "P1, whose arrangement is itself polar", "PBEsol": "P1, whose arrangement is itself polar", "LDA": "P1, whose arrangement is itself polar"}, "a_b_c_A": {"r²SCAN+rVV10": [4.596, 4.675, 2.998], "PBEsol": [4.606, 4.684, 2.988], "LDA": [4.546, 4.648, 2.966]}, "angles_deg": {"r²SCAN+rVV10": [90.0, 90.0, 91.0], "PBEsol": [89.9, 90.1, 91.0], "LDA": [90.0, 90.0, 90.8]}, "volume_per_formula_unit_A3": {"r²SCAN+rVV10": 32.21, "PBEsol": 32.23, "LDA": 31.33}, "mean_polar_shift_of_Ti_along_a_b_c_A": {"r²SCAN+rVV10": [-0.021, 0.017, 0.019], "PBEsol": [-0.033, 0.033, 0.03], "LDA": [-0.014, 0.012, 0.012]}, "polarisation_of_the_ions'_shifts_by_formal_charges_uC_per_cm2": {"r²SCAN+rVV10": 6.4, "PBEsol": 10.7, "LDA": 4.6}, "what_explains_them_in_r²SCAN+rVV10": {"by_element": {"Ti": {"mean_bond_A": 1.953, "shortest_bond_A": 1.842, "coordination": 5.8, "largest_shift_A": 0.22, "mean_PBEsol_born_charge_along_a_b_c_e": [6.04, 6.13, 7.29]}, "Bi": {"mean_bond_A": 2.248, "shortest_bond_A": 2.23, "coordination": 6.0, "largest_shift_A": 0.09, "mean_PBEsol_born_charge_along_a_b_c_e": [4.87, 4.96, 6.09]}, "O": {"largest_shift_A": 0.39, "mean_PBEsol_born_charge_along_a_b_c_e": [-3.01, -3.05, -3.62]}, "H": {"mean_bond_A": 0.979, "shortest_bond_A": 0.979, "coordination": 1.0, "largest_shift_A": 0.22, "mean_PBEsol_born_charge_along_a_b_c_e": [0.77, 0.57, 0.44]}}, "framework's_bonds": {"ideal": 96, "lost": 0, "new": 0}, "valence_edge": {"over_the_mean_potential_at_the_oxygen_cores_eV": 123.38, "elements'_shares": {"O": 0.59, "Bi": 0.25, "Ti": 0.16}}, "conduction_edge": {"over_the_mean_potential_at_the_oxygen_cores_eV": 125.01, "elements'_shares": {"Ti": 0.95, "O": 0.05}}}, "changes": {"from": "rutile TiO₂, stress-free", "1000 over the mean static permittivity": {"r²SCAN+rVV10": -0.1, "PBEsol": 0.9, "LDA": 0.5, "methods_agree_on_the_sign": "too close to tell"}, "the permittivity between fields of ±1 MV/cm along the most polarisable axis": {"r²SCAN+rVV10": -28.0, "PBEsol": -60.0, "LDA": -33.0, "methods_agree_on_the_sign": "yes"}, "the gap, in eV": {"r²SCAN+rVV10": -0.58, "PBEsol": -0.39, "LDA": -0.48, "HSE06": -0.89, "dielectric-dependent hybrid": -0.63, "methods_agree_on_the_sign": "yes"}}, "r²SCAN+rVV10_structure": {"cell_A": [[4.558, 4.635, 5.996], [4.558, 4.636, -5.997], [-4.635, 4.714, -5.997]], "fractional_positions": {"Ti": "0.1305 0.3750 0.0140; 0.0090 0.9907 0.0076; 0.3703 0.1178 0.0034; 0.1294 0.8743 0.5018; 0.0094 0.4928 0.5217; 0.3790 0.6246 0.5155; 0.2659 0.2334 0.5245; 0.4981 0.0071 0.4887; 0.8790 0.1229 0.4944; 0.2429 0.7562 0.9851; 0.6363 0.8694 0.0117; 0.4939 0.4955 0.9938; 0.8492 0.6306 0.9714; 0.7594 0.2321 0.0166; 0.7496 0.7571 0.4914", "Bi": "0.6296 0.3827 0.4986", "O": "0.1012 0.1004 0.4935; 0.2235 0.2720 0.7008; 0.4765 0.0308 0.6939; 0.0382 0.4936 0.2952; 0.0862 0.6019 0.9842; 0.2864 0.2311 0.3068; 0.1570 0.1452 0.0117; 0.3360 0.3529 0.9870; 0.5973 0.0927 0.0028; 0.0259 0.9777 0.8037; 0.2727 0.7309 0.7940; 0.1496 0.6521 0.5063; 0.3417 0.8578 0.4935; 0.5296 0.4735 0.8059; 0.2125 0.7678 0.1924; 0.3810 0.4118 0.5093; 0.5756 0.6393 0.4907; 0.7932 0.2082 0.8360; 0.4484 0.5374 0.1624; 0.6688 0.1246 0.5042; 0.8808 0.3393 0.4850; 0.7138 0.2765 0.1927; 0.9731 0.0188 0.2049; 0.7175 0.7772 0.6926; 0.9577 0.5205 0.6910; 0.5270 0.9814 0.2988; 0.4001 0.9016 0.0003; 0.7738 0.7176 0.3075; 0.6495 0.6522 0.9997; 0.8419 0.8464 0.9974; 0.9057 0.3969 0.0106; 0.9055 0.8971 0.5025", "H": "0.1067 0.5745 0.2745"}}, "notes_on_the_results": {"doubts": ["In r²SCAN+rVV10 and PBEsol a vibration that carries a dipole is so soft that the static permittivity along c (the most polarisable axis in PBEsol) is uncertain by more than 20%.", "The functionals differ more than twofold on the polarisation of its ions' shifts, so their static permittivities are for different states.", "In r²SCAN+rVV10, PBEsol and the LDA the cell is polar, so its permittivity may be a frozen ferroelectric's, and far from that at room temperature."]}, "run_times": ["a search with the learned potential PET-MAD, 2 runs (49 atoms): 261 to 540 s each on 16 vCPUs (AMD EPYC, Intel Xeon).", "a search with the learned potential PET-MAD, 2 runs (49 atoms): 377 to 624 s each on 32 vCPUs (AMD EPYC, Intel Xeon).", "PBEsol relaxation in VASP, 22 runs (49 atoms): 358 to 1,481 s each on 32 vCPUs (AMD EPYC, Intel Xeon).", "PBEsol forces on displaced atoms in VASP, 32 runs (49 atoms): 1,608 to 3,134 s each on 32 vCPUs (AMD EPYC, Intel Xeon).", "r²SCAN+rVV10 relaxation in VASP, 6 runs (49 atoms): 947 to 2,742 s each on 32 vCPUs (AMD EPYC, Intel Xeon).", "PBEsol permittivity and Born charges by perturbation theory in VASP, 3 runs (49 atoms): 3,037 to 5,928 s each on 32 vCPUs (AMD EPYC, Intel Xeon).", "r²SCAN+rVV10 forces on displaced atoms in VASP, 19 runs (49 atoms): 1,050 to 2,207 s each on 32 vCPUs (AMD EPYC, Intel Xeon).", "r²SCAN+rVV10 relaxation under constant forces in VASP, 7 runs (49 atoms): 2,457 to 3,377 s each on 32 vCPUs (AMD EPYC).", "r²SCAN+rVV10 levels on a fine mesh in VASP (49 atoms): 907 s on 32 vCPUs (Intel Xeon).", "PBEsol relaxation under constant forces in VASP, 5 runs (49 atoms): 1,220 to 1,627 s each on 32 vCPUs (AMD EPYC, Intel Xeon).", "PBEsol levels on a fine mesh in VASP, 3 runs (49 atoms): 825 to 1,251 s each on 32 vCPUs (AMD EPYC).", "LDA relaxation in VASP, 3 runs (49 atoms): 468 to 1,236 s each on 32 vCPUs (AMD EPYC, Intel Xeon).", "LDA forces on displaced atoms in VASP, 12 runs (49 atoms): 257 to 2,265 s each on 32 vCPUs (AMD EPYC, Intel Xeon).", "LDA permittivity and Born charges by perturbation theory in VASP (49 atoms): 3,970 s on 32 vCPUs (Intel Xeon).", "LDA relaxation under constant forces in VASP, 3 runs (49 atoms): 719 to 1,201 s each on 32 vCPUs (AMD EPYC, Intel Xeon).", "LDA levels on a fine mesh in VASP (49 atoms): 830 s on 32 vCPUs (AMD EPYC).", "HSE06 single point in VASP, 2 runs (49 atoms): 1,553 to 2,043 s each on 32 vCPUs (AMD EPYC).", "dielectric-dependent hybrid single point in VASP (49 atoms): 2,028 s on 32 vCPUs (AMD EPYC)."]}